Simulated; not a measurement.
{"formula": "TiTaZn4", "space_group": "Pmmm", "property": "electric field gradients and quadrupole couplings", "method": {"name": "r²SCAN", "program": "dft", "known_error": "In our tests on 74 crystals, none a known magnet or with a U, 83 quadrupole couplings lay typically 10% from the measured ones, but small ones can be far off, and in four salts with nearly degenerate d orbitals Fe's Mössbauer splittings were mostly 1.6 to 3 times too large."}, "notes": ["The gradients are for atoms at rest. Vzz is the tensor's principal value of largest size. A coupling is the size of eQVzz/h, for the isotope's tabulated quadrupole moment Q (Stone, IAEA, INDC(NDS)-0833, 2021). A site's number counts its element's sites in the structure's order.", "Spin–orbit coupling is left out, which can move the gradients at and beside Ta. In our tests it moved some heavy elements' by next to nothing, and Bi's in Bi₂Se₃ by over half.", "The gradients are those of the magnetic state, whose order, uneven filling of the orbitals or slight distortion can give a site a gradient or an asymmetry that the structure's symmetry forbids. Where it makes a site's atoms differ, the largest is given. An NQR line leaves out the hyperfine field of that order, which would split it."], "caution": "Some of these results are doubtful; see the notes after them.", "values": {"sites": {"Ti": {"Vzz_1e21_V_per_m2": -7.88, "asymmetry": 0.13, "isotope": "49Ti", "quadrupole_coupling_size_MHz": 47.1, "highest_NQR_line_MHz": 10.1}, "Ta": {"Vzz_1e21_V_per_m2": -49.4, "asymmetry": 0.08, "isotope": "181Ta", "quadrupole_coupling_size_MHz": 3785, "highest_NQR_line_MHz": 811}, "Zn1": {"Vzz_1e21_V_per_m2": 3.66, "asymmetry": 0.51, "Vzz_axis": "along a", "isotope": "67Zn", "quadrupole_coupling_size_MHz": 10.8, "highest_NQR_line_MHz": 3.1}, "Zn2": {"Vzz_1e21_V_per_m2": 4.18, "asymmetry": 0.46, "Vzz_axis": "along a", "isotope": "67Zn", "quadrupole_coupling_size_MHz": 12.3, "highest_NQR_line_MHz": 3.56}}}, "structure": {"cell": {"a": 2.928, "b": 4.207, "c": 7.294}, "sites": [["Ti", "1a", 0, 0, 0], ["Ta", "1g", 0, 0.5, 0.5], ["Zn", "2s", 0.5, 0, 0.3325], ["Zn", "2t", 0.5, 0.5, 0.1657]], "relaxed_in": "r²SCAN", "starting_structure": "a calculated one from the Alexandria database"}, "ground_state": {"method": "r²SCAN", "program": "dft", "energy_above_hull_meV_per_atom": 104, "magnetic_order": "antiferromagnetic", "kind_of_order_is_decided_in_this_method": false}, "notes_on_the_results": {"notes": ["At Ti and Ta, a coarser mesh of k-points may change the gradient by up to a quarter, or by 0.04 × 10²¹ V/m² where it is small.", "The remaining notes are on the crystal's structure and ground state.", "The magnetic order is undecided, since the lowest states are too close to rank with confidence. DFT often gives a metal weak moments that the real one lacks, so this one's may not be real."]}, "run_times": {"this_property": ["r²SCAN single point with electric field gradients, 2 runs (12 atoms, spin-polarised): 45 s (504 k-points) and 59 s (1,080 k-points) on 16 vCPUs (Intel Xeon)."]}}